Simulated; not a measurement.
{"formula": "K5Np2F12", "space_group": "P-1", "property": "plasma frequency and Fermi velocity", "method": {"name": "r²SCAN+U (U = 1 eV on Np)", "program": "The DFT code and BoltzTraP2 26.3.1", "known_error": "In our tests on 28 metals, its plasma frequencies missed the measured ones by 13% in the median and were mostly too high, most of all in the magnets Fe and FeSn, at 1.7 and 2.6 times the measured."}, "notes": ["BoltzTraP2 interpolated the bands from 842 irreducible k-points. The sums over the Fermi surface are at 300 K, without spin–orbit coupling. The plasma frequency is Drude's, unscreened. All electrons are taken to have one mean free path λ, which isn't calculated. Correlations that make electrons heavier are left out.", "In reality an actinide's 5f bands are much changed by spin–orbit coupling and by correlation, which are left out, so these figures are only a rough guide wherever those bands reach the Fermi level.", "These figures depend on the U, and this method can leave a real Mott insulator metallic.", "These are the figures of the magnetic order that is given, and can change much with that order.", "The remaining notes are on the crystal's structure and ground state.", "The ground state's moments on neptunium are the spins alone, without the orbital moments that spin–orbit coupling brings. The real moments on neptunium, and their order, may be quite different, or they may vanish.", "An order of f orbitals can distort a crystal far more here than it really does.", "r²SCAN+U can choose the wrong magnetic order, or give one to a crystal that really has none."], "caution": "Some of these results are doubtful; see the notes after them.", "structure": {"cell": {"a": 6.634, "b": 7.371, "c": 8.204, "alpha": 63.97, "beta": 85.25, "gamma": 73.89}, "sites": [["K", "1a", 0, 0, 0], ["K", "2i", 0.0278, 0.7036, 0.5655], ["K", "2i", 0.4904, 0.5076, 0.2351], ["Np", "2i", 0.4871, 0.0034, 0.2498], ["F", "2i", 0.2464, 0.8211, 0.2812], ["F", "2i", 0.2504, 0.3023, 0.2075], ["F", "2i", 0.3014, 0.3336, 0.5729], ["F", "2i", 0.3183, 0.7719, 0.9073], ["F", "2i", 0.3278, 0.9341, 0.5442], ["F", "2i", 0.3361, 0.1535, 0.9433]], "relaxed_in": "r²SCAN+U (U = 1 eV on Np)", "starting_structure": "a calculated one from the Alexandria database"}, "values": {"plasma_frequency_eV": 0.24, "rms_fermi_velocity_1e5_m_per_s": 0.28, "resistivity_times_mean_free_path_1e-16_ohm_m2": 265, "lowest_plasma_frequency_eV": 0.02, "highest_plasma_frequency_eV": 0.41, "resistivity_times_mean_free_path_along_best_axis_1e-16_ohm_m2": 90.3, "resistivity_times_mean_free_path_along_worst_axis_1e-16_ohm_m2": null, "spin_polarisation_of_current_percent": 100}, "ground_state": {"method": "r²SCAN+U", "program": "dft", "energy_above_hull_meV_per_atom": 48, "magnetic_order": "ferromagnetic", "kind_of_order_is_decided_in_this_method": false}, "notes_on_the_results": {"notes": ["The plasma frequency is 0.41 eV along c, 0.04 at 17° from the normal to the ac plane and 0.02 at 2° from the normal to the bc plane, with a root mean square of 0.24.", "The resistivity times λ is 90.3 × 10⁻¹⁶ Ω m² along c, 5100 at 17° from the normal to the ac plane and 24000 at 2° from the normal to the bc plane, with a harmonic mean of 265. A product of over 999 isn't given as a value, since it is only rough, and the k-mesh's noise can make it far too low.", "The mean plasma frequency is 0.24 eV for the majority spin and 0.00 eV for the minority spin, which add in squares. In these sums the two spins have 0.51 and 0.00 states per eV and atom. With one relaxation time, the current's spin polarisation is 100%, in favour of the majority spin.", "A plasma frequency under 0.2 eV may be mostly the k-mesh's noise.", "The remaining notes are on the crystal's structure and ground state.", "The crystal's relaxation moved far from the starting structure.", "The crystal's relaxation began in space group C2/m with 19 atoms in the primitive cell, and didn't keep that symmetry.", "The magnetic order is undecided, since the lowest states are too close to rank with confidence.", "The crystal comes out as a metal with its U, which suits insulators: a U favours moments, and an order of charges or orbitals that would open a gap can be missed."]}, "run_times": {"this_property": ["r²SCAN+U single point with band energies, 5 runs (19 atoms, 288 k-points, spin-polarised): from 3.6 min (bands at 123 k-points) to 9.2 min (bands at 842 k-points) on 16 vCPUs (Intel Xeon), summing to 30 min.", "BoltzTraP2, band interpolation and Boltzmann transport, 3 runs (19 atoms, 2 bands): from 2 s (123 irreducible k-points) to 4 s (842 irreducible k-points) on 4 vCPUs (AMD EPYC), summing to 8 s.", "Together these used 8.0 vCPU-hours."]}}